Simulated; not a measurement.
{"formula": "Ho2Rh3Sn5", "space_group": "Cmc2_1", "property": "Bader charges", "method": {"name": "r²SCAN, with Bader's analysis of the density", "program": "our DFT code", "known_error": "In our tests on ten compounds of lanthanides with 4f in the core, our DFT code's charge on the lanthanide was 0.03 to 0.08 e higher than VASP's, and no other element's differed by more."}, "notes": ["Sites are numbered by element in the order of the structure's list, and are given only where an element's atoms differ by 0.05 e or more.", "A Bader charge is not an oxidation state: in a salt it's usually smaller, and in an alloy it also counts how the atoms share the space.", "Our own script averages the atoms' charges, and gives any maximum of the density on a bond between two like atoms of a non-metal or metalloid to those atoms.", "Electrons between the atoms, as in an electride, count as an atom's unless the density has a maximum there.", "The values leave out spin–orbit coupling.", "The remaining notes are on the crystal's structure and ground state.", "Ho is calculated as trivalent, with its 4f electrons held in the core, so their moment and levels are left out. Its PAW file is pslibrary's, regenerated with an added f projector that was set by agreement with VASP.", "The ground state's values with spin–orbit coupling are our DFT code's without it, plus the changes that VASP finds in r²SCAN, since our DFT code can't add it with our PAW files that hold 4f electrons in the core."], "structure": {"cell": {"a": 4.389, "b": 26.331, "c": 7.206}, "sites": [["Ho", "4a", 0, 0.0247, 0], ["Ho", "4a", 0, 0.3287, 0.0241], ["Rh", "4a", 0, 0.1064, 0.7463], ["Rh", "4a", 0, 0.2775, 0.5313], ["Rh", "4a", 0, 0.4498, 0.7772], ["Sn", "4a", 0, 0.0963, 0.3757], ["Sn", "4a", 0, 0.2053, 0.8159], ["Sn", "4a", 0, 0.2099, 0.245], ["Sn", "4a", 0, 0.3801, 0.4936], ["Sn", "4a", 0, 0.4528, 0.1612]], "relaxed_in": "r²SCAN", "starting_structure": "a calculated one from the Materials Project"}, "values": {"mean_charges_e": {"Ho": 1.58, "Rh": -1.19, "Sn": 0.09}, "charges_of_unlike_sites_e": {"Rh1": -1.25, "Rh2": -1.07, "Rh3": -1.26, "Sn1": -0.01, "Sn2": 0.19, "Sn3": 0.0, "Sn4": 0.29, "Sn5": -0.04}, "mean_basin_volumes_Å3": {"Ho": 16.7, "Rh": 21.8, "Sn": 21.9}}, "ground_state": {"method": "r²SCAN", "program": "our DFT code", "energy_above_hull_meV_per_atom": 0, "magnetic_order_without_4f_moments": "none"}, "run_times": {"this_property": ["Our DFT code, r²SCAN single point with Bader charges (20 atoms, 288 k-points): 72 s on 16 vCPUs (AMD EPYC)."]}}